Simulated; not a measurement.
{"formula": "LaZr3F15", "space_group": "R3m", "property": "phonon spectrum", "method": {"name": "harmonic phonons by finite displacements in r²SCAN", "program": "Our DFT code for the forces and phonopy 4.13 for the interpolation, with our own scripts for the force constants and sums", "known_error": "In our tests of r²SCAN, 11 of 136 crystals with a measured structure had an imaginary mode, and in 7 crystals whose lowest mode was at 20i to 73i cm⁻¹, VASP's lay within 9 cm⁻¹ of it."}, "notes": ["The LO–TO splitting is from Born charges and ε∞ found by perturbation theory in our DFT code with r²SCAN.", "The optical frequencies at Γ are without the shift of the longitudinal modes.", "The zone's boundary is listed only where a wave doubles the cell.", "A negative frequency is an imaginary one.", "Wavevectors q are in the reciprocal axes of the conventional cell. After ≡ comes the shortest equivalent one.", "The remaining notes are on the crystal's structure and ground state.", "The gap of a halide in r²SCAN is typically 25 to 35% too narrow, by our tests."], "caution": "Some of these results are doubtful; see the notes after them.", "structure": {"cell": {"a": 12.407, "c": 6.213}, "sites": [["La", "3a", 0, 0, 0.0217], ["Zr", "9b", 0.1442, 0.8558, 0.5161], ["F", "9b", 0.0741, 0.9259, 0.3107], ["F", "9b", 0.0801, 0.9199, 0.755], ["F", "9b", 0.2189, 0.7811, 0.7028], ["F", "18c", 0.0802, 0.3746, 0.2954]], "relaxed_in": "r²SCAN", "starting_structure": "a calculated one from the Open Quantum Materials Database"}, "values": {"has_imaginary_modes": null, "highest_frequency_cm-1": 680, "optical_frequencies_at_gamma_cm-1": [20, 20, 80, 95, 95, 102, 110, 110, 117, 130, 130, 154, 161, 161, 173, 174, 174, 184, 184, 184, 184, 185, 191, 197, 205, 207, 207, 236, 253, 268, 268, 289, 289, 308, 308, 312, 338, 347, 364, 364, 372, 372, 385, 430, 430, 490, 490, 491, 519, 541, 541, 609, 609, 649], "highest_longitudinal_frequency_at_gamma_cm-1": 659, "frequencies_at_zone_boundary_cm-1": {"q = (0, 1/2, 1) ≡ (1/2, 1/2, 0)": [-12, 36, 69, 70, 76, 85, 94, 97, 107, 122, 124, 135, 138, 139, 139, 150, 155, 158, 160, 161, 170, 183, 193, 195, 201, 205, 205, 210, 226, 226, 245, 254, 254, 281, 286, 299, 301, 306, 322, 334, 344, 355, 366, 385, 386, 406, 415, 442, 491, 491, 506, 515, 534, 609, 615, 625, 673], "q = (1/2, 0, 1/2)": [20, 35, 58, 71, 76, 89, 100, 101, 110, 116, 118, 128, 131, 136, 140, 148, 151, 161, 170, 174, 180, 183, 185, 197, 197, 204, 213, 217, 219, 230, 233, 252, 254, 275, 283, 297, 306, 314, 322, 332, 343, 353, 370, 380, 385, 392, 427, 437, 483, 497, 502, 516, 537, 614, 618, 621, 665], "q = (0, 0, 3/2) ≡ (0, 1, 1/2)": [32, 32, 44, 65, 65, 84, 84, 85, 87, 112, 116, 116, 135, 135, 138, 149, 155, 155, 169, 169, 175, 175, 179, 200, 200, 201, 211, 211, 213, 220, 241, 250, 250, 293, 293, 293, 313, 313, 318, 343, 343, 359, 374, 374, 382, 399, 399, 453, 480, 480, 523, 545, 545, 596, 606, 606, 645]}, "dispersion_cm-1": {"(ζ, 0, 0)": {"ζ = 0": [0, 0, 0, 20, 22, 80, 95, 100, 102, 110, 115, 117, 130, 142, 154, 161, 162, 173, 174, 183, 184, 184, 184, 185, 191, 197, 197, 205, 207, 236, 253, 260, 268, 269, 289, 298, 308, 311, 312, 338, 347, 364, 372, 372, 385, 391, 430, 450, 490, 491, 496, 519, 541, 607, 609, 649, 650], "ζ = 3/4*": [19, 26, 61, 73, 73, 92, 92, 97, 105, 119, 126, 132, 135, 141, 144, 149, 154, 155, 166, 174, 176, 180, 181, 194, 197, 200, 208, 218, 220, 227, 243, 252, 256, 283, 293, 294, 303, 304, 322, 336, 342, 348, 378, 379, 386, 404, 417, 441, 490, 491, 506, 519, 531, 607, 617, 625, 674], "ζ = 3/2": [-12, 36, 69, 70, 76, 85, 94, 97, 107, 122, 124, 135, 138, 139, 139, 150, 155, 158, 160, 161, 170, 183, 193, 195, 201, 205, 205, 210, 226, 226, 245, 254, 254, 281, 286, 299, 301, 306, 322, 334, 344, 355, 366, 385, 386, 406, 415, 442, 491, 491, 506, 515, 534, 609, 615, 625, 673]}, "(ζ, ζ, 0)": {"ζ = 0": [0, 0, 0, 20, 22, 80, 95, 100, 102, 110, 115, 117, 130, 142, 154, 161, 162, 173, 174, 183, 184, 184, 184, 185, 191, 197, 197, 205, 207, 236, 253, 260, 268, 269, 289, 298, 308, 311, 312, 338, 347, 364, 372, 372, 385, 391, 430, 450, 490, 491, 496, 519, 541, 607, 609, 649, 650], "ζ = 1/3*": [12, 30, 50, 69, 75, 84, 91, 98, 107, 111, 122, 126, 139, 140, 143, 150, 155, 160, 165, 169, 174, 185, 192, 193, 194, 199, 207, 217, 218, 234, 242, 256, 260, 276, 289, 293, 305, 307, 320, 335, 345, 357, 367, 382, 386, 399, 422, 444, 491, 492, 503, 517, 536, 609, 613, 630, 670], "ζ = 1/2": [-12, 36, 69, 70, 76, 85, 94, 97, 107, 122, 124, 135, 138, 139, 139, 150, 155, 158, 160, 161, 170, 183, 193, 195, 201, 205, 205, 210, 226, 226, 245, 254, 254, 281, 286, 299, 301, 306, 322, 334, 344, 355, 366, 385, 386, 406, 415, 442, 491, 491, 506, 515, 534, 609, 615, 625, 673]}, "(0, 0, ζ)": {"ζ = 0": [0, 0, 0, 20, 20, 80, 95, 95, 106, 110, 110, 117, 130, 130, 154, 161, 161, 174, 174, 176, 184, 184, 184, 184, 190, 197, 203, 207, 207, 236, 240, 268, 268, 269, 289, 289, 308, 308, 316, 347, 356, 364, 364, 372, 372, 385, 430, 430, 490, 490, 497, 541, 541, 609, 609, 648, 659], "ζ = 3/4*": [28, 28, 48, 85, 85, 95, 97, 106, 106, 117, 117, 128, 142, 142, 144, 150, 162, 162, 167, 167, 188, 188, 188, 191, 202, 202, 205, 221, 221, 232, 242, 242, 245, 281, 281, 296, 308, 308, 325, 334, 337, 337, 383, 383, 383, 419, 424, 424, 495, 495, 502, 517, 517, 609, 622, 622, 679], "ζ = 3/2": [32, 32, 44, 65, 65, 84, 84, 85, 87, 112, 116, 116, 135, 135, 138, 149, 155, 155, 169, 169, 175, 175, 179, 200, 200, 201, 211, 211, 213, 220, 241, 250, 250, 293, 293, 293, 313, 313, 318, 343, 343, 359, 374, 374, 382, 399, 399, 453, 480, 480, 523, 545, 545, 596, 606, 606, 645]}}, "density_of_states": {"bin_width_cm-1": 40, "percent_of_modes": [4, 5, 10, 12, 14, 9, 5, 9, 6, 7, 3, 1, 6, 3, 0, 5, 2], "percent_imaginary": 0.1}, "mean_frequency_cm-1": null, "zero_point_energy_meV_per_atom": null, "vibrational_entropy_J_per_K_mol_atoms": null, "isochoric_heat_capacity_J_per_K_mol_atoms": null}, "ground_state": {"method": "r²SCAN", "program": "our DFT code", "energy_above_hull_meV_per_atom": 23, "magnetic_order": "none"}, "notes_on_the_results": {"notes": ["The force constants are from frozen waves at 4 distinct wavevectors, on a superlattice that is at least 12 Å across. One more wave was calculated, where the interpolation was imaginary.", "It isn't settled whether any mode is imaginary. The lowest calculated mode is 12i cm⁻¹ at q = (0, 1/2, 1) ≡ (1/2, 1/2, 0). That mode's stiffness is within the calculation's noise of zero. It has 96% of its kinetic energy on F. F moves furthest.", "The sums over the modes don't count as values, since they need every mode to be real, which is in doubt. With every imaginary mode, which is 0.1% of all, taken as a real one of the same size, the sums over the zone give a mean frequency of 267 cm⁻¹, a zero-point energy of 49.7 meV per atom, and at 298 K an entropy of 26.4 and a heat capacity of 21.1 J/(K·mol of atoms). The lowest gap in the spectrum runs from 453 to 480 cm⁻¹.", "The dispersion's lines are in the reciprocal axes of the conventional cell, and run from Γ up to the wave that doubles the primitive cell. A point with * is interpolated, which is least sure for the lowest branches, and can make a real mode imaginary. At ζ = 0 the longitudinal modes have their shift for that direction. Here the interpolation may well make the lowest modes too soft."]}, "run_times": {"this_property": ["Our DFT code, r²SCAN single point, 26 runs (19 atoms): from 18 s to 28 s (both of those: 40 k-points) on 4 vCPUs (AMD EPYC), summing to 9.8 min.", "Our DFT code, r²SCAN single point, 105 runs: from 9 s (38 atoms, 20 k-points) to 63 s (95 atoms, 9 k-points) on 16 vCPUs, summing to 37 min.", "Our DFT code, r²SCAN DFPT permittivity and Born charges with their ground state (19 atoms, 54 k-points, further k-points of its own for the field's response): 16 s on 16 vCPUs (AMD EPYC).", "phonopy, phonon spectrum and thermal properties from given force constants (19 atoms): 5 s on 4 vCPUs (AMD EPYC).", "phonopy, phonon density of states from given force constants (19 atoms): 3 s on 4 vCPUs (AMD EPYC).", "phonopy, phonon dispersion from given force constants (19 atoms): 1 s on 4 vCPUs (AMD EPYC).", "Together these used 11 vCPU-hours."]}}